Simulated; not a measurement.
{"formula": "CaWO4", "space_group": "I4_1/a", "property": "point defect", "of": {"defect": "Cl on O's site"}, "method": {"name": "HSE06 supercell at one k-point, with the atoms held where r²SCAN left them after a search in PBEsol, and corrected for its size", "program": "VASP 6.6.1, with our DFT code for the band gap and the permittivities, and pydefect 0.10.1 for the correction", "known_error": "Twenty donors' levels were 0.13 eV from measured ones on average, but the eight deeper than 0.1 eV were 0.3 off and the worst 1.2."}, "notes": ["Charges from +1 to −1 were calculated, in a supercell of 60 atoms whose images lie 10.0 Å apart. There, at one mean-value k-point, away from Γ, VASP relaxed eight defect structures with PBEsol, and then, with r²SCAN, the best at each charge that the defect held. A relaxation stops, often at its first step in the second functional, once it is predicted to gain under 4 meV more in the first or 8 meV in the second, and that gain is counted. One that runs out of steps may have up to 50 meV left. The size correction (after Kumagai and Oba) uses a static permittivity of 9.3 to 10.9 by axis.", "Only the nearest neighbours are listed, so longer bonds may be left out.", "In such a compound of W, HSE06's gap may be too wide as well as too narrow, and the levels' depths err with it.", "The remaining notes are on the crystal's structure and ground state.", "In a wide-gap oxide of Ti, V, Nb, Ta, Mo or W, the gap in r²SCAN is typically 0 to 15% below the measured edge of absorption, by our tests."], "caution": "Some of these results are doubtful; see the notes after them.", "structure": {"origin_choice": 2, "cell": {"a": 5.243, "c": 11.342}, "sites": [["Ca", "4a", 0, 0.25, 0.125], ["W", "4b", 0, 0.25, 0.625], ["O", "16f", 0.1533, 0.0086, 0.711]], "relaxed_in": "r²SCAN", "starting_structure": "a measured one from the Crystallography Open Database"}, "values": {"host_band_gap_eV": 5.69, "stable_charges": [1, 0], "further_charges_may_be_stable": true, "transition_levels": [{"charges": "+1/0", "above_valence_band_eV": 3.7, "below_conduction_band_eV": 1.99}]}, "ground_state": {"method": "r²SCAN", "program": "our DFT code", "energy_above_hull_meV_per_atom": 0, "magnetic_order": "none"}, "notes_on_the_results": {"notes": ["VASP then ran HSE06 on three of the defect's structures and on the perfect cell, with the atoms held. Those are the states that were stable in r²SCAN or might become so, and the hybrid hasn't tested any other charge. The valence-band top is the perfect cell's highest level, moved by r²SCAN's step from its k-point to the true top, and the gap of 5.7 eV is HSE06's by our DFT code. These values leave out spin–orbit coupling, which narrows the ground state's gap by 0.04 eV.", "A charge of −1 isn't counted, since its last carriers may belong to the host, and stay near the defect only in so small a cell. But it may be a real state of the defect.", "As the Fermi level rises through the gap, the defect's charge seems to go from +1 to 0, then −1. (+1/0) lies 3.70 eV above the valence-band top and 1.99 eV below the conduction-band bottom. (0/−1) isn't settled, and came out 5.35 eV above the valence-band top and 0.33 eV below the conduction-band bottom.", "Counting from the valence-band top, the study from r²SCAN's energies, in the same gap, has (+1/0) at 3.78 eV.", "At a charge of +1, it has 1 W at 2.32 Å, 2 Ca at 2.70 Å and 1 O at 2.82 Å, where O had 1 W at 1.79 Å, 2 Ca at 2.44 to 2.47 Å and 1 O at 2.77 Å. At a charge of 0, with one unpaired electron and 83% of the atoms' spin on one W, it has 1 W at 2.34 Å, 2 Ca at 2.68 Å and 1 O at 2.83 Å, where O had 1 W at 1.79 Å, 2 Ca at 2.44 to 2.47 Å and 1 O at 2.77 Å. At a charge of −1, it has 2 W at 2.44 to 2.96 Å, 2 Ca at 2.67 Å and 6 O at 2.79 to 2.97 Å, where O had 2 W at 1.79 to 2.89 Å, 2 Ca at 2.44 to 2.47 Å and 6 O at 2.77 to 2.93 Å, and one W atom has moved 0.8 Å away from the defect's site.", "At a charge of −1 the extra electrons spread widely from each of the search's usual starting structures that settled in PBEsol, whose conduction band lies too low. So three distorted starting structures were relaxed again at a k-point where that band lies 0.13 eV higher. None gave a settled structure with those electrons localised in the gap. A DX centre isn't ruled out.", "The remaining notes are on the crystal's structure and ground state.", "An estimate puts this formula's other structure higher. It rests on a stored DFT result in our DFT code's r²SCAN+rVV10, shifted by a fit to the scale of our DFT code's r²SCAN. Only the shift depends on a structure that a learned potential relaxed."]}, "run_times": {"this_property": ["Our DFT code, r²SCAN single point (12 atoms, 75 k-points): 6 s on 4 vCPUs (AMD EPYC).", "Our DFT code, HSE06 single point with band energies (12 atoms, 32 k-points, bands at 1 k-point): 16 s on 16 vCPUs (AMD EPYC).", "Our DFT code, r²SCAN single point with band energies (12 atoms, 128 k-points, bands at 4 k-points): 9 s on 4 vCPUs (AMD EPYC).", "Our DFT code, r²SCAN DFPT Γ-point phonons, permittivity and Born charges with their ground state (12 atoms, 75 k-points, further k-points of its own for the field's response): 15 s on 16 vCPUs (AMD EPYC).", "pydefect, finite-size charge corrections, 9 runs: 2 to 3 s each on 4 vCPUs, summing to 19 s.", "Its runs, timed or not, include those on the perfect crystal, and the semilocal search for the defect's structures."]}}